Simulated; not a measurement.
{"formula": "Mg2ZnRuO6", "space_group": "R3", "property": "magnetic moments under pressure", "method": {"name": "r²SCAN, from cells of slightly less and more volume with the shape and atoms relaxed, at 0 K", "program": "dft", "known_error": "In our tests of r²SCAN on three strongly magnetic metals, the net moment's fall with pressure was within 12% of the measured one in two of them, but three times too small in YFe₂, and in 29 crystals whose d ln m/d ln V was 1 or more, another meta-GGA found no magnetic order in half, and typically differed by a factor of two in the rest."}, "notes": ["The remaining notes are on the crystal's structure and ground state.", "Without a U, r²SCAN can turn an insulating oxide or halide with moments into a metal.", "r²SCAN can give a metal moments that are too large, or that the real one lacks, and can choose the wrong order."], "caution": "The crystal's structure or ground state is in some doubt; see the notes after the results.", "structure": {"cell": {"a": 5.114, "c": 13.729}, "sites": [["Mg", "3a", 0, 0, 0], ["Mg", "3a", 0, 0, 0.4965], ["Zn", "3a", 0, 0, 0.2171], ["Ru", "3a", 0, 0, 0.6994], ["O", "9b", 0.0004, 0.3633, 0.4333], ["O", "9b", -0.002, 0.7052, 0.6058]], "relaxed_in": "r²SCAN", "starting_structure": "a calculated one from the Alexandria database"}, "values": {"log_moment_slope_with_log_volume": -0.03, "hydrostatic_bulk_modulus_GPa": 143}, "ground_state": {"method": "r²SCAN", "program": "dft", "energy_above_hull_meV_per_atom": 55, "magnetic_order": "ferromagnetic"}, "notes_on_the_results": {"notes": ["With 2% less and more volume (steps of 0.02 in ln V), and the shape and atoms relaxed, in the same magnetic order, the pressure changes by +3.11 and −2.62 GPa, which is a bulk modulus of 143 GPa. Each 1% of volume changes a by 0.29% and c by 0.42%.", "The integral of the spin density's size, which is 0.21 μB per atom, changes by +0.04% when squeezed and by −0.09% when stretched, so d ln m/d ln V is −0.03. The net moment doesn't change.", "The remaining notes are on the crystal's structure and ground state.", "The Ru ions lie on a symmetry axis and, by a rough count from the net moment, may have their d level partly filled. Uniform strains that split it led to no clearly lower state, but no run started from a Jahn–Teller distortion that alternates from ion to ion. So r²SCAN could have missed a gap that needs such a distortion, or an order of the orbitals or charges.", "The ground state leaves out spin–orbit coupling, which is strong on Ru, and can change or remove the moments, and with them the order and any gap."]}, "run_times": {"this_property": ["r²SCAN relaxation in a fixed cell, 5 runs (10 atoms, 10×10×10 k-mesh, spin-polarised): from 39 s (4 steps) to 65 s (6 steps) on 16 vCPUs (AMD EPYC), summing to 4.2 min."]}}